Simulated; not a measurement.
{"formula": "Sr3Pt2O6", "space_group": "C2/c", "property": "Seebeck coefficient against doping and temperature", "of": {"carriers": "electrons"}, "method": {"name": "Boltzmann equation at a constant relaxation time, on HSE06's bands with spin–orbit coupling, as our own script fitted them to its levels and r²SCAN's", "program": "The DFT code and BoltzTraP2 26.3.1", "known_error": "In our only tests with gaps over 1 eV in r²SCAN, on three oxides and TiCoSb, whose gaps reach 2.2 eV, it fell short of all 14 measured coefficients, typically by a third."}, "notes": ["BoltzTraP2 interpolated the bands from 175 k-points that symmetry leaves distinct, and misses further points near the edges by about 1 meV.", "Each mass is that of one parabolic band with as many electrons and the same conductivity or Seebeck coefficient.", "While one sign of carrier conducts, the coefficient depends on how the relaxation time changes with energy, and not on its length. The second set of values has scattering in proportion to the density of states, which in doped crystals missed measurements by more, nearly always falling short, and sometimes had the wrong sign.", "Doping only moves the Fermi level in the static crystal's bands, which is crude at 10²¹ per cm³. Phonon drag and polarons are left out, and whether the crystal can be so doped or so heated isn't calculated.", "The remaining notes are on the crystal's structure and ground state.", "In our tests on compounds of Rh, Ir, Pd, Pt or Au with oxygen or a halogen, the gap in r²SCAN was typically 30 to 50% narrower than HSE06's, which may itself be too wide."], "caution": "Some of these results are doubtful; see the notes after them.", "values": {"net_doping_per_cm3": [1e+18, 1e+19, 1e+20, 1e+21], "seebeck_coefficient_microvolt_per_K": {"300 K": [-753, -555, -356, -158], "600 K": [-796, -598, -399, -198], "900 K": [-817, -618, -420, -219]}, "seebeck_coefficient_with_scattering_by_density_of_states_microvolt_per_K": {"300 K": [-738, -540, -342, -148], "600 K": [-789, -590, -392, -192], "900 K": [-813, -614, -416, -216]}, "seebeck_coefficient_by_axis_microvolt_per_K": {"best conducting": {"300 K": [-752, -554, -355, -156], "600 K": [-796, -598, -399, -198], "900 K": [-814, -616, -417, -216]}, "second": {"300 K": [-762, -564, -365, -163], "600 K": [-796, -598, -399, -196], "900 K": [-818, -619, -420, -220]}, "third": {"300 K": [-721, -523, -326, -148], "600 K": [-807, -608, -411, -218], "900 K": [-857, -659, -461, -266]}}, "conductivity_over_relaxation_time_1e18_per_ohm_m_s": {"300 K": [0.0054, 0.054, 0.54, 5.1], "600 K": [0.0043, 0.043, 0.42, 4.0], "900 K": [0.0034, 0.034, 0.34, 3.2]}, "conductivity_over_relaxation_time_by_axis_1e18_per_ohm_m_s": {"best conducting": {"300 K": [0.012, 0.12, 1.2, 11], "600 K": [0.0093, 0.093, 0.92, 8.7], "900 K": [0.0074, 0.074, 0.73, 6.9]}, "second": {"300 K": [0.0038, 0.038, 0.38, 3.7], "600 K": [0.0031, 0.031, 0.31, 2.9], "900 K": [0.0024, 0.024, 0.24, 2.3]}, "third": {"300 K": [0.00061, 0.0061, 0.059, 0.47], "600 K": [0.00045, 0.0045, 0.044, 0.42], "900 K": [0.0004, 0.004, 0.04, 0.39]}}, "fermi_level_above_the_conduction_band_bottom_eV": {"300 K": [-0.17, -0.11, -0.05, 0.02], "600 K": [-0.39, -0.27, -0.15, -0.02], "900 K": [-0.62, -0.44, -0.26, -0.07]}, "conductivity_mass_in_electron_masses": {"300 K": [5.2, 5.2, 5.3, 5.6], "600 K": [6.6, 6.6, 6.6, 7.0], "900 K": [8.3, 8.3, 8.3, 8.8]}, "seebeck_mass_in_electron_masses": {"300 K": [7.5, 7.5, 7.4, 6.5], "600 K": [5.2, 5.2, 5.2, 4.7], "900 K": [4.1, 4.1, 4.0, 3.8]}, "highest_power_factor_over_relaxation_time_1e10_W_per_m_K2_s": {"300 K": 13, "600 K": 16, "900 K": 15}, "doping_at_that_power_factor_per_cm3": {"300 K": 8e+20, "600 K": 1e+21, "900 K": 1e+21}, "seebeck_coefficient_at_that_power_factor_microvolt_per_K": {"300 K": -181, "600 K": -198, "900 K": -219}, "gap_of_these_bands_eV": 3.55}, "structure": {"cell": {"a": 9.511, "b": 9.869, "c": 6.77, "beta": 90.96}, "sites": [["Sr", "4e", 0, 0.5913, 0.25], ["Sr", "8f", 0.1826, 0.075, 0.6258], ["Pt", "4c", 0.25, 0.25, 0], ["Pt", "4e", 0, 0.1804, 0.25], ["O", "8f", 0.054, 0.1737, 0.9585], ["O", "8f", 0.1574, 0.4324, 0.0636], ["O", "8f", 0.2148, 0.1849, 0.28]], "relaxed_in": "r²SCAN", "starting_structure": "a guess, made by putting other elements into another crystal's structure, and relaxing or resizing it with learned potentials"}, "ground_state": {"method": "r²SCAN", "program": "dft", "energy_above_hull_meV_per_atom": 0, "magnetic_order": "none"}, "notes_on_the_results": {"notes": ["The electrons are so heavy that they may hop rather than move in bands, which the calculation assumes.", "The bands are r²SCAN's, corrected by a fit to HSE06's own levels at 38 k-points. Near the edges the fit misses a point that is left out of it by about 8 meV, on average.", "The bands have a gap of 3.55 eV, against a gap of 2.22 eV in r²SCAN with spin–orbit coupling.", "Within 0.3 eV of their bottom, the conduction bands have minima at the zone-boundary point k = (0, 1, 0) (one valley), at the zone-boundary point k = (0, 1, 0) (one valley, 0.08 eV higher) and at a point near k = (0, 0.43, 0) (2 valleys, 0.25 eV higher). Here k is in the reciprocal axes of the conventional cell. Valleys with a barrier of under 15 meV between them count as one.", "The values without an axis are for grains of all orientations side by side. In so low a symmetry the axes are the conductivity's principal ones, which are found anew at each doping and temperature. It can conduct under 5% as well along the third as it does at best, so the coefficient there is of little use.", "The highest power factor is sought among the dopings of 10¹⁷ to 10²¹ per cm³ that give the coefficient the carriers' own sign, and leave the Fermi level within 0.5 eV of the gap. At 600 and 900 K it is still rising at one of those limits."]}, "run_times": {"this_property": ["r²SCAN+SOC single point with band energies, 5 runs (22 atoms, 32 k-points): from 42 s (bands at 21 k-points) to 63 s (bands at 75 k-points) on 16 vCPUs (Intel Xeon), summing to 4.6 min.", "Gaussian-process model of a hybrid's correction to the bands, 3 runs: 1 to 3 s each on 4 vCPUs (AMD EPYC), summing to 6 s.", "HSE06+SOC single point with band energies, 5 runs (22 atoms, 18 k-points, bands at 6 k-points, light settings): 1.7 to 3.0 min each on 32 vCPUs (Intel Xeon), summing to 12 min.", "BoltzTraP2, band interpolation and Boltzmann transport (22 atoms, 15 bands, 175 irreducible k-points): 5 s on 4 vCPUs (AMD EPYC).", "BoltzTraP2, band interpolation and search for valleys (22 atoms, 15 bands, 175 irreducible k-points): 2 s on 4 vCPUs (AMD EPYC).", "Together these used 7.5 vCPU-hours."]}}